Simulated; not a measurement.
{"formula": "Cs2PaI5Cl", "space_group": "I4mm", "property": "refractive index and optical absorption", "method": {"name": "r²SCAN+rVV10 by independent particles, moved to HSE06's gap, without excitons, local fields, phonons or spin–orbit coupling", "program": "dft", "known_error": "We have no test on magnets, and in our tests on 54 other crystals with direct gaps over 1.2 eV, it missed the refractive index measured below the gap by 3% on average."}, "notes": ["Spin–orbit coupling, which is left out, splits a partly filled f shell, and may change the gap and this spectrum markedly.", "The onsets share the error of HSE06's gap. We have no test on such magnets, and in our tests on four magnetic dioxides of actinides HSE06 missed the measured gap by 0.3 eV on average.", "The remaining notes are on the crystal's structure and ground state.", "Few compounds of Pa have been made, so a missing competing phase is likelier than usual.", "A partly filled 5f shell has several states in r²SCAN, and a calculation can end in one that is up to 0.1 eV per atom above the lowest, with another gap and another ranking of the magnetic orders.", "r²SCAN puts the filled 5f levels of protactinium too high and the empty ones too low, so the real gap may be much wider than r²SCAN's, as it was by 1.5 to 2 eV in our tests of three dioxides.", "With spin–orbit coupling a gap in r²SCAN+rVV10 is usually too narrow, so it needn't be nearer the real one than the gap without.", "r²SCAN+rVV10 can choose the wrong magnetic order, or give one to a crystal that really has none."], "caution": "Some of these results are doubtful; see the notes after them.", "structure": {"cell": {"a": 8.409, "c": 11.375}, "sites": [["Cs", "4b", 0, 0.5, 0], ["Pa", "2a", 0, 0, 0.2431], ["I", "2a", 0, 0, 0.5079], ["I", "8c", 0.255, 0.255, 0.2516], ["Cl", "2a", 0, 0, 0.0143]], "relaxed_in": "r²SCAN+rVV10", "starting_structure": "a calculated one from the Alexandria database"}, "values": {"refractive_index_at_long_wavelengths": 1.84, "electronic_permittivity": 3.37, "refractive_index_at_589_nm": 1.88, "refractive_index_at_589_nm_by_polarisation": {"across c": 1.88, "along c": 1.86}, "birefringence_at_long_wavelengths": 0.024, "birefringence_at_589_nm": 0.027, "abbe_number": 30, "onset_of_direct_absorption_at_1_per_μm_eV": 4.23, "onset_above_band_gap_eV": 0.98, "onset_of_direct_absorption_at_10_per_μm_eV": 5.25, "direct_absorption_at_589_nm_per_μm": 0, "efficiency_of_an_ideal_solar_cell_0.5_μm_thick_by_direct_absorption_percent": 0.1}, "ground_state": {"method": "r²SCAN+rVV10", "program": "dft", "energy_above_hull_meV_per_atom": 10, "magnetic_order": "antiferromagnetic", "kind_of_order_is_decided_in_this_method": false}, "notes_on_the_results": {"notes": ["Every transition is moved up by 2.07 eV, which makes the least direct gap 3.25 eV, as in HSE06. That is also its band gap.", "The transition across r²SCAN+rVV10's least direct gap is forbidden or nearly so: its Kane energy 2|p|²/m is under 0.01 eV. No transition at that point up to 3.0 eV higher has a mean Kane energy of 1 eV.", "Direct absorption that is under 1 per μm, but can still matter in a thick piece, begins at the least direct gap of 3.25 eV.", "Some polarisation reaches 1 per μm at 4.13 eV, and each has done so by 4.39 eV. But they don't all reach it at once until 4.84 eV. By axis, it is first reached at 4.37 eV across c and 4.13 eV along c.", "Up to 10 eV, the mean ε₂, smoothed by 0.1 eV, has peaks of 3.1 at 6.3 eV, 3.0 at 6.8 eV and 5.8 at 8.7 eV.", "The shift exceeds the gap that it corrects, so the strength of the absorption near the edge is uncertain. Where that absorption is strong, the index is uncertain too, even at long wavelengths. In a magnet one shift for all transitions is crude, and those within an ion's own shell, which colour many such crystals, are missing. With Pa, spin–orbit coupling could lower the edge by anything from almost nothing to about 1.2 eV, and no value from this spectrum is corrected for that. If p, d or f levels of Pa and I form a band edge, spin–orbit coupling mixes them, which can brighten a weak or forbidden transition, though not one that parity forbids, and can shrink the spread between polarisations. r²SCAN+rVV10 misplaces the f levels of Pa, so the transitions from or to them are unreliable.", "The order of its spins splits polarisations that the given structure makes alike, so the spread of the onsets is unsure, and the birefringence may owe something to that order.", "The remaining notes are on the crystal's structure and ground state.", "The ground state's moments on protactinium are the spins alone, without the orbital moments that spin–orbit coupling brings. The real moments on protactinium, and their order, may be quite different, or they may vanish.", "The magnetic order is undecided, since the lowest states are too close to rank with confidence. The spins lie 8.2 Å or more apart and hardly couple, so they would be paramagnetic at all but the lowest temperatures.", "The gap depends on the order: in r²SCAN+rVV10 and on the same k-points, another state, with a net moment of 1.0 μB per formula unit, has a gap that is 0.07 eV narrower."]}, "run_times": {"this_property": ["HSE06 single point with band energies, 2 runs (18 atoms, 8 k-points, bands at 4 k-points, spin-polarised): 6.6 to 17 min each on 32 vCPUs.", "PBEsol+U single point, 2 runs (18 atoms, 4 k-points, spin-polarised): 14 to 16 s each on 4 vCPUs (AMD EPYC).", "PBEsol+U search for the lowest filling of the orbitals (18 atoms, 4 k-points, spin-polarised, light settings): 15 s on 4 vCPUs (Intel Xeon).", "r²SCAN+rVV10 single point with independent-particle optics, 2 runs (18 atoms, 64 k-points, spin-polarised): 86 s (1 k-point for the optics, 58 empty bands) and 57 min (156 empty bands, k·p interpolation between the k-points) on 16 vCPUs.", "Together these used 28 vCPU-hours."]}}